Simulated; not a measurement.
{"formula": "YSeF", "space_group": "P2_1/m", "property": "point defect", "of": {"defect": "interstitial Y"}, "method": {"name": "DD-RSH-CAM supercell at one k-point, with the atoms held where r²SCAN left them after a search in PBEsol, and corrected for its size", "program": "VASP 6.6.1, with our DFT code for the band gap and the permittivities, and pydefect 0.10.1 for the correction"}, "notes": ["Charges from +3 to −3 were calculated, in a supercell of 72 atoms whose images lie 10.0 Å apart. There, at one mean-value k-point, away from Γ, VASP relaxed 19 defect structures with PBEsol, and then, with r²SCAN, the best at each charge that the defect held. A relaxation stops, often at its first step in the second functional, once it is predicted to gain under 4 meV more in the first or 8 meV in the second, and that gain is counted. One that runs out of steps may have up to 50 meV left. The size correction (after Kumagai and Oba) uses a static permittivity of 12.8 to 13.7 by axis.", "Each charge's spin was chosen at a k-point that splits degenerate levels, and in PBEsol unless another came close there, so a higher one may be the true one. Only its likeliest places were calculated, so a lower one may have been missed. Only the nearest neighbours are listed, so longer bonds may be left out.", "The remaining notes are on the crystal's structure and ground state.", "The gap in r²SCAN is typically 20 to 30% too narrow, by our tests."], "caution": "Some of these results are doubtful; see the notes after them.", "structure": {"cell": {"a": 9.982, "b": 4.086, "c": 13.033, "beta": 104.73}, "sites": [["Y", "2e", 0.0389, 0.25, 0.3799], ["Y", "2e", 0.377, 0.25, 0.8864], ["Y", "2e", 0.5443, 0.25, 0.3726], ["Y", "2e", 0.8831, 0.25, 0.8609], ["Se", "2e", 0.1602, 0.25, 0.9885], ["Se", "2e", 0.3289, 0.25, 0.4819], ["Se", "2e", 0.5868, 0.25, 0.7708], ["Se", "2e", 0.7579, 0.25, 0.2642], ["F", "2e", 0.0859, 0.25, 0.2062], ["F", "2e", 0.5503, 0.25, 0.0444], ["F", "2e", 0.9128, 0.25, 0.6935], ["F", "2e", 1.0189, 0.25, 0.5501]], "relaxed_in": "r²SCAN", "starting_structure": "a calculated one from the Materials Project"}, "values": {"host_band_gap_eV": 3.71, "stable_charges": [3, 2, 1, 0, -1], "transition_levels": [{"charges": "+3/+2", "above_valence_band_eV": 1.99, "below_conduction_band_eV": 1.72}, {"charges": "+2/+1", "above_valence_band_eV": 2.69, "below_conduction_band_eV": 1.02}, {"charges": "+1/0", "above_valence_band_eV": 3.2, "below_conduction_band_eV": 0.51}, {"charges": "0/-1", "above_valence_band_eV": 3.68, "below_conduction_band_eV": 0.03}]}, "ground_state": {"method": "r²SCAN", "program": "our DFT code", "energy_above_hull_meV_per_atom": 12, "magnetic_order": "none"}, "notes_on_the_results": {"notes": ["VASP then ran DD-RSH-CAM on seven of the defect's structures and on the perfect cell, with the atoms held. Those are the states that were stable in r²SCAN or might become so, and the hybrid hasn't tested any other charge. The valence-band top is the perfect cell's highest level, moved by r²SCAN's step from its k-point to the true top, and the gap of 3.7 eV is DD-RSH-CAM's by our DFT code. DD-RSH-CAM's share of exact exchange falls from 100% at short range to 21% at long range, which is the inverse of the crystal's electronic permittivity, and is half way between at 0.4 Å.", "As the Fermi level rises through the gap, the defect's charge goes from +3 to +2, then +1, then 0, then −1. (+3/+2) lies 1.99 eV above the valence-band top and 1.72 eV below the conduction-band bottom. (+2/+1) lies 2.69 eV above the valence-band top and 1.02 eV below the conduction-band bottom. (+1/0) lies 3.20 eV above the valence-band top and 0.51 eV below the conduction-band bottom. (0/−1) lies 3.68 eV above the valence-band top and 0.03 eV below the conduction-band bottom.", "Counting from the valence-band top, the study from r²SCAN's energies, in HSE06's gap of 3.1 eV, has (+3/+2) at 1.30 eV; (+2/+1) at 2.08 eV; (+1/0) at 2.59 eV; (0/−1) at 3.01 eV; (−1/−2) at 3.05 eV. That puts (+3/+2) 1.75 eV, (+2/+1) 0.97 eV, (+1/0) 0.46 eV, (0/−1) 0.04 eV and (−1/−2) 0.00 eV below HSE06's conduction-band bottom.", "At a charge of +3, it has 2 F at 2.20 to 2.28 Å and 3 Se at 2.61 Å, and one F atom has moved 0.8 Å towards it. At a charge of +2, with one unpaired electron and 53% of the atoms' spin on one Y, it has 4 F at 2.30 to 2.52 Å and 3 Se at 2.72 Å, and 3 F atoms have moved 0.9 Å off their sites. At a charge of +1, with two unpaired electrons and 46% of the atoms' spin on one Y, it has 4 F at 2.32 to 2.58 Å and 3 Se at 2.73 Å, and 4 F atoms have moved 0.6 to 0.8 Å off their sites. At a charge of 0, with three unpaired electrons and 41% of the atoms' spin on one Y, it has 4 F at 2.36 to 2.63 Å and 3 Se at 2.76 Å, and 4 F atoms have moved 0.7 to 0.8 Å off their sites. At a charge of −1, with two unpaired electrons and 41% of the atoms' spin on one Y, it has 4 F at 2.34 to 2.69 Å and 3 Se at 2.73 to 2.76 Å, and 5 F atoms have moved 0.6 to 0.8 Å off their sites.", "In r²SCAN another spin lay about as low at a charge of 0 and −1. The hybrid wasn't run with that spin, so such a charge may be more stable than it seems here.", "The level (0/−1) lies so near the conduction-band bottom that the charge −1 may not be stable. In our tests on seven alkali halides, DD-RSH-CAM's gap was within 0.45 eV of the measured one in five, and 0.8 and 1.3 eV too wide in the two fluorides. So this gap may be too wide, and levels may lie nearer one edge or both than is given."], "on_the_method": {"known_error": "This sort of defect wasn't checked systematically, but donors' levels deeper than 0.1 eV were 0.4 eV from measured ones on average, and anion vacancies' 0.2 eV."}}, "run_times": {"this_property": ["Our DFT code, r²SCAN DFPT permittivity and Born charges with their ground state (24 atoms, 36 k-points, further k-points of its own for the field's response): 75 s on 16 vCPUs (AMD EPYC).", "Our DFT code, RPA@r²SCAN dielectric matrix at one q-point with its ground state (24 atoms, 2 k-points, 2,145 empty bands, 100 eV screening cutoff): 92 s on 16 vCPUs (AMD EPYC).", "Our DFT code, DD-RSH-CAM single point (24 atoms, 18 k-points): 3.8 min on 16 vCPUs (AMD EPYC).", "Our DFT code, DD-RSH-CAM's screened stand-in single point with band energies (24 atoms, 18 k-points, bands at 2 k-points): 4.6 min on 16 vCPUs (AMD EPYC).", "Our DFT code, r²SCAN single point (24 atoms, 18 k-points): 19 s on 4 vCPUs (AMD EPYC).", "Our DFT code, HSE06 single point with band energies (24 atoms, 18 k-points, bands at 2 k-points): 4.5 min on 16 vCPUs (AMD EPYC).", "Our DFT code, r²SCAN single point with band energies (24 atoms, 36 k-points, bands at 4 k-points): 11 s on 16 vCPUs (AMD EPYC).", "Our DFT code, r²SCAN DFPT Γ-point phonons, permittivity and Born charges with their ground state (24 atoms, 36 k-points, further k-points of its own for the field's response): 3.0 min on 16 vCPUs (AMD EPYC).", "pydefect, finite-size charge corrections, 30 runs: 2 to 3 s each on 4 vCPUs, summing to 67 s.", "Its runs, timed or not, include those on the perfect crystal, and the semilocal search for the defect's structures."]}}